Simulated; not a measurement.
{"material": "amorphous Zr₀.₉P₀.₁O₂.₀₅ on Si", "family": "amorphous insulators on silicon, germanium and other cubic channels", "design": {"channel": "Si", "host": "Zr", "guest": "P", "share": 0.1, "nitrogen": 0}, "what": "one periodic stack of amorphous Zr₀.₉P₀.₁O₂.₀₅ and Si(001), with two interfaces", "formula": "Zr33O92P4Si88", "method": "A stack is periodic, with two abrupt interfaces on Si(001), and has no native oxide, interlayer, hydrogen or fixed charge. The insulator has just enough extra anions to take the electrons of the faces' cut bonds. The insulator was melted and quenched between the faces by the learned potential PET-MAD, with every mass set to 25 u, under restraints that keep the channel whole, its back bonds free of anions, the anions apart and the film unpolarised. Then r²SCAN relaxed it for up to about eight steps at one k-point, with the channel's inner planes held, and lined up the two sides by the potentials at their atoms. The insulator's edges are medians over 6 cells of the glass alone, which PET-MAD quenched and r²SCAN relaxed. They are from PBE0 with 1/ε∞ of exact exchange, in one snapshot of PET-MAD's zero-point and 300 K vibrations. The channel's edges are HSE06's at r²SCAN's lattice, with the valence edge raised as spin–orbit coupling raises r²SCAN's. The code is our DFT code, but for the channel's lattice and spin–orbit shift and the glass's ε∞, which are VASP's.", "check_against_measurements": {"summary": "This method failed its check, against internal photoemission from one group on 12 channels and photoemission from seven groups on silicon. Between channels, a change in the insulator's conduction edge over the channel's valence edge was 0.68 eV off (root mean square), where 0.5 was allowed and predicting no change gives 0.70. A change of insulator was 0.69 eV off for electrons, against 0.64, and 0.87 for holes, against 0.92. Without silica, both were about twice as far off as predicting no change. Against internal photoemission, the conduction edges of insulators other than silica lay 0.5 eV too low on silicon, on average, and 0.5 eV too high on germanium. Barriers for holes were 0.7 eV too high on average, and Al₂O₃'s and HfO₂'s on silicon 0.9 to 2.3 eV too high. Nine of the alloy channels weren't compared, SiGe among them. The channel's gap, which the barrier for electrons subtracts, is unchecked, as are the density, the permittivity and the bonds.", "properties": {}}, "caveats": ["The potential feels no long-range field, and it sets where the ions near the interface end up, and so the interface's dipole. Melting eight pairs again in r²SCAN moved their mean barriers by up to 0.7 eV, and the standard errors leave that out.", "A stack has a gap if r²SCAN gives it over 0.3 eV at its one k-point. The others are averaged in, and the mean is unsound if they are the majority.", "By our own rule, a cell is partly crystallised if its cations' strongest Bragg peak is over half a perfect crystal's. Glassy ones have 0.15 to 0.4 of it, and some lie between.", "The hybrid's gaps of these glasses can miss those of real films by about 2 eV either way. Silica's is 9.9 eV against a measured 8.9 (Afanas'ev and Stesmans, 2000)."], "why_null": "On silicon, melts by this potential put the conduction edges of Al₂O₃, AlN and ZrO₂ 0.9 to 1.7 eV below those from internal photoemission, so such melts' barriers are left null where the cations are mostly Al or mostly Zr.", "against_photoemission": "This very pair wasn't compared. In the check's ZrO₂ on Si, the insulator's conduction edge over the channel's valence edge is 0.57 eV below the median of 3 series of measurements (whose values span 1.0 eV), and the barrier for holes is 0.30 eV above the median of 3 series of measurements (whose values span 0.6 eV). This design may miss by another amount.", "this_stack": {"electron_barrier_ev": null, "hole_barrier_ev": null, "r2scan_gap_at_one_k_point_ev": 1.166}, "mean_of_all_stacks": {"electron_barrier_ev": null, "hole_barrier_ev": null, "percent_with_a_gap": 90.0}, "partly_crystallised": false, "strongest_bragg_peak_of_the_cations": 0.285, "mean_atom_of_the_channel_faces": {"bonds_to_insulator_anions": 2.0, "bonds_to_insulator_cations": 0.0, "bonds_along_the_face": 0.0, "share_with_under_four_bonds": 0.0}, "largest_force_left_ev_angstrom": 0.097, "quench_ps": 14.1, "structure_from_learned_potential": {"lattice_angstrom": [[10.88, 0.0, 0.0], [0.0, 10.88, 0.0], [0.0, 0.0, 31.572]], "sites_fractional": [["Si", 0.9726, 0.9876, 0.427], ["Si", 0.268, 0.2779, 0.4282], ["Si", 0.0304, 0.5143, 0.4297], ["Si", 0.2296, 0.7273, 0.4368], ["Si", 0.5214, 0.0132, 0.4339], ["Si", 0.7289, 0.2193, 0.4319], ["Si", 0.4806, 0.4764, 0.4323], ["Si", 0.7759, 0.7755, 0.4318], ["Si", 0.1305, 0.3798, 0.3833], ["Si", 0.3752, 0.1213, 0.3909], ["Si", 0.1262, 0.873, 0.3913], ["Si", 0.3749, 0.6261, 0.391], ["Si", 0.6266, 0.3718, 0.3903], ["Si", 0.8661, 0.123, 0.3834], ["Si", 0.6267, 0.8745, 0.3887], ["Si", 0.8791, 0.6245, 0.3905], ["Si", 0.9994, 0.2502, 0.3441], ["Si", 0.2493, 0.9989, 0.3468], ["Si", 0.0016, 0.7501, 0.3459], ["Si", 0.2563, 0.506, 0.3433], ["Si", 0.4994, 0.2484, 0.3461], ["Si", 0.7447, 0.9962, 0.3425], ["Si", 0.4996, 0.7493, 0.3465], ["Si", 0.7509, 0.5001, 0.347], ["Si", 0.125, 0.125, 0.3015], ["Si", 0.375, 0.375, 0.3015], ["Si", 0.125, 0.625, 0.3015], ["Si", 0.375, 0.875, 0.3015], ["Si", 0.625, 0.125, 0.3015], ["Si", 0.875, 0.375, 0.3015], ["Si", 0.625, 0.625, 0.3015], ["Si", 0.875, 0.875, 0.3015], ["Si", 0.0, 0.0, 0.2585], ["Si", 0.25, 0.25, 0.2585], ["Si", 0.0, 0.5, 0.2585], ["Si", 0.25, 0.75, 0.2585], ["Si", 0.5, 0.0, 0.2585], ["Si", 0.75, 0.25, 0.2585], ["Si", 0.5, 0.5, 0.2585], ["Si", 0.75, 0.75, 0.2585], ["Si", 0.125, 0.375, 0.2154], ["Si", 0.375, 0.125, 0.2154], ["Si", 0.125, 0.875, 0.2154], ["Si", 0.375, 0.625, 0.2154], ["Si", 0.625, 0.375, 0.2154], ["Si", 0.875, 0.125, 0.2154], ["Si", 0.625, 0.875, 0.2154], ["Si", 0.875, 0.625, 0.2154], ["Si", 0.0, 0.25, 0.1723], ["Si", 0.25, 0.0, 0.1723], ["Si", 0.0, 0.75, 0.1723], ["Si", 0.25, 0.5, 0.1723], ["Si", 0.5, 0.25, 0.1723], ["Si", 0.75, 0.0, 0.1723], ["Si", 0.5, 0.75, 0.1723], ["Si", 0.75, 0.5, 0.1723], ["Si", 0.125, 0.125, 0.1292], ["Si", 0.375, 0.375, 0.1292], ["Si", 0.125, 0.625, 0.1292], ["Si", 0.375, 0.875, 0.1292], ["Si", 0.625, 0.125, 0.1292], ["Si", 0.875, 0.375, 0.1292], ["Si", 0.625, 0.625, 0.1292], ["Si", 0.875, 0.875, 0.1292], ["Si", 0.9968, 0.0017, 0.0865], ["Si", 0.25, 0.2541, 0.0867], ["Si", 0.9987, 0.5, 0.0848], ["Si", 0.2588, 0.7461, 0.0853], ["Si", 0.505, 0.9925, 0.0866], ["Si", 0.7516, 0.2522, 0.0843], ["Si", 0.4985, 0.5017, 0.0835], ["Si", 0.7523, 0.7498, 0.0851], ["Si", 0.1278, 0.3782, 0.0416], ["Si", 0.3826, 0.1268, 0.0482], ["Si", 0.1272, 0.8743, 0.0475], ["Si", 0.3843, 0.6309, 0.036], ["Si", 0.6253, 0.3779, 0.0403], ["Si", 0.8808, 0.129, 0.0405], ["Si", 0.629, 0.8713, 0.0403], ["Si", 0.877, 0.6284, 0.0407], ["Si", 0.0304, 0.232, 0.9969], ["Si", 0.2344, 0.0233, 0.0102], ["Si", 0.0299, 0.7375, 0.0013], ["Si", 0.2308, 0.5221, 0.9978], ["Si", 0.5215, 0.2208, 0.0017], ["Si", 0.7358, 0.0188, 0.0001], ["Si", 0.5378, 0.7349, 0.9888], ["Si", 0.7364, 0.5192, 0.9973], ["O", 0.1774, 0.6204, 0.8788], ["O", 0.6325, 0.1243, 0.9901], ["Zr", 0.2666, 0.6987, 0.8283], ["O", 0.5637, 0.9818, 0.801], ["Zr", 0.3722, 0.8807, 0.5248], ["Zr", 0.5251, 0.8665, 0.8828], ["O", 0.6388, 0.1552, 0.7405], ["O", 0.7794, 0.9685, 0.9539], ["O", 0.1843, 0.7124, 0.6661], ["O", 0.2182, 0.9996, 0.705], ["Zr", 0.4963, 0.8064, 0.6122], ["Zr", 0.4774, 0.2343, 0.7097], ["O", 0.8485, 0.1451, 0.6984], ["Zr", 0.2666, 0.4388, 0.7716], ["Zr", 0.5998, 0.4344, 0.8529], ["O", 0.8037, 0.0208, 0.8142], ["Zr", 0.7764, 0.2924, 0.7257], ["O", 0.4197, 0.7873, 0.8415], ["O", 0.3862, 0.9457, 0.6519], ["Zr", 0.1395, 0.7851, 0.613], ["O", 0.8679, 0.7882, 0.8018], ["O", 0.0036, 0.4561, 0.5669], ["Zr", 0.8085, 0.7594, 0.6691], ["O", 0.5241, 0.2532, 0.8319], ["O", 0.4547, 0.2386, 0.9564], ["O", 0.7522, 0.54, 0.5518], ["O", 0.108, 0.8075, 0.825], ["O", 0.622, 0.3585, 0.6943], ["O", 0.6493, 0.5976, 0.718], ["Zr", 0.8633, 0.5458, 0.6018], ["Zr", 0.9892, 0.9611, 0.811], ["O", 0.9375, 0.5728, 0.7995], ["O", 0.5129, 0.4431, 0.6051], ["O", 0.3631, 0.8237, 0.7196], ["O", 0.6257, 0.6047, 0.869], ["O", 0.3802, 0.3068, 0.7539], ["O", 0.954, 0.9147, 0.8756], ["P", 0.5825, 0.5852, 0.7605], ["O", 0.3763, 0.2229, 0.5765], ["O", 0.3917, 0.4664, 0.6758], ["O", 0.3673, 0.2263, 0.6571], ["Zr", 0.6497, 0.1412, 0.8078], ["O", 0.3064, 0.8136, 0.5849], ["Zr", 0.9811, 0.2497, 0.4875], ["O", 0.7978, 0.4488, 0.8528], ["O", 0.6268, 0.6919, 0.789], ["O", 0.1606, 0.4472, 0.6271], ["O", 0.4395, 0.0448, 0.7194], ["O", 0.1264, 0.6274, 0.9888], ["O", 0.8769, 0.8817, 0.4444], ["O", 0.8722, 0.935, 0.6655], ["O", 0.6368, 0.623, 0.9811], ["O", 0.1575, 0.6217, 0.5742], ["O", 0.4756, 0.9518, 0.4775], ["Zr", 0.351, 0.3765, 0.6181], ["Zr", 0.0371, 0.0288, 0.6852], ["Zr", 0.0551, 0.766, 0.8971], ["O", 0.0104, 0.0807, 0.4646], ["O", 0.8028, 0.4514, 0.9579], ["O", 0.2654, 0.469, 0.9516], ["Zr", 0.3133, 0.6384, 0.7006], ["O", 0.9395, 0.7081, 0.6197], ["P", 0.2705, 0.9656, 0.9198], ["O", 0.2594, 0.2624, 0.884], ["O", 0.0088, 0.3634, 0.8703], ["O", 0.0158, 0.9156, 0.7484], ["O", 0.1851, 0.4817, 0.7139], ["O", 0.7014, 0.8356, 0.863], ["Zr", 0.7949, 0.6489, 0.8464], ["O", 0.8771, 0.162, 0.8898], ["O", 0.5971, 0.1324, 0.6509], ["Zr", 0.013, 0.7168, 0.7631], ["O", 0.0785, 0.2091, 0.678], ["O", 0.1271, 0.6196, 0.4465], ["O", 0.3281, 0.5157, 0.8279], ["O", 0.4923, 0.9684, 0.5739], ["P", 0.1349, 0.4857, 0.5792], ["O", 0.3759, 0.3726, 0.444], ["Zr", 0.2725, 0.4474, 0.8893], ["O", 0.3867, 0.0181, 0.8973], ["Zr", 0.0813, 0.1936, 0.8831], ["O", 0.1577, 0.0437, 0.9131], ["O", 0.6471, 0.8715, 0.6444], ["O", 0.5248, 0.734, 0.5525], ["O", 0.2363, 0.4059, 0.558], ["O", 0.4419, 0.5888, 0.7525], ["O", 0.2467, 0.8365, 0.9037], ["Zr", 0.7098, 0.0195, 0.6849], ["O", 0.1374, 0.1261, 0.9936], ["O", 0.3019, 0.9613, 0.9677], ["O", 0.922, 0.6859, 0.7114], ["O", 0.8005, 0.2524, 0.4754], ["O", 0.7933, 0.2733, 0.7904], ["O", 0.9927, 0.4252, 0.4684], ["Zr", 0.6965, 0.8674, 0.7874], ["O", 0.0078, 0.8053, 0.9565], ["Zr", 0.9446, 0.3918, 0.8062], ["Zr", 0.2316, 0.1994, 0.5338], ["O", 0.2832, 0.7761, 0.4815], ["O", 0.8957, 0.427, 0.6495], ["O", 0.6614, 0.3031, 0.8976], ["O", 0.5132, 0.7981, 0.9423], ["O", 0.4505, 0.4082, 0.8918], ["O", 0.7156, 0.874, 0.7252], ["O", 0.6113, 0.0587, 0.8811], ["O", 0.0561, 0.2145, 0.5431], ["O", 0.7137, 0.6216, 0.6355], ["Zr", 0.7936, 0.9977, 0.8924], ["O", 0.0929, 0.9518, 0.6319], ["O", 0.9135, 0.6557, 0.8907], ["O", 0.2032, 0.654, 0.7669], ["O", 0.6222, 0.1206, 0.4447], ["O", 0.937, 0.3828, 0.7364], ["O", 0.9984, 0.2711, 0.9483], ["Zr", 0.8428, 0.3447, 0.9085], ["O", 0.6157, 0.4672, 0.7847], ["O", 0.5329, 0.5244, 0.4774], ["O", 0.2631, 0.0247, 0.5301], ["O", 0.7199, 0.7234, 0.4758], ["O", 0.1952, 0.2472, 0.4729], ["O", 0.4567, 0.6769, 0.6561], ["P", 0.3484, 0.9517, 0.701], ["Zr", 0.048, 0.3842, 0.6831], ["Zr", 0.4532, 0.0958, 0.6157], ["O", 0.0666, 0.1177, 0.8268], ["Zr", 0.4766, 0.21, 0.8954], ["O", 0.1245, 0.365, 0.7961], ["Zr", 0.5708, 0.5175, 0.6601], ["Zr", 0.6309, 0.6236, 0.5173]]}, "structure_after_r2scan": {"lattice_angstrom": [[10.88, 0.0, 0.0], [0.0, 10.88, 0.0], [0.0, 0.0, 31.572]], "sites_fractional": [["Si", 0.9723, 0.986, 0.4265], ["Si", 0.2688, 0.2775, 0.4273], ["Si", 0.0305, 0.5133, 0.4292], ["Si", 0.228, 0.7249, 0.4352], ["Si", 0.5211, 0.0139, 0.4332], ["Si", 0.7282, 0.2173, 0.4313], ["Si", 0.4794, 0.4743, 0.4308], ["Si", 0.7767, 0.7758, 0.4311], ["Si", 0.1299, 0.379, 0.3832], ["Si", 0.3745, 0.1207, 0.3908], ["Si", 0.1259, 0.8726, 0.3913], ["Si", 0.3745, 0.6249, 0.3906], ["Si", 0.6272, 0.3705, 0.3903], ["Si", 0.866, 0.1213, 0.3834], ["Si", 0.6262, 0.8741, 0.389], ["Si", 0.8783, 0.6234, 0.3908], ["Si", 0.9986, 0.2493, 0.344], ["Si", 0.2489, 0.998, 0.3464], ["Si", 0.001, 0.7496, 0.3458], ["Si", 0.2556, 0.505, 0.3429], ["Si", 0.4993, 0.2479, 0.3459], ["Si", 0.744, 0.9956, 0.3423], ["Si", 0.4994, 0.749, 0.3461], ["Si", 0.7506, 0.4996, 0.3467], ["Si", 0.125, 0.125, 0.3015], ["Si", 0.375, 0.375, 0.3015], ["Si", 0.125, 0.625, 0.3015], ["Si", 0.375, 0.875, 0.3015], ["Si", 0.625, 0.125, 0.3015], ["Si", 0.875, 0.375, 0.3015], ["Si", 0.625, 0.625, 0.3015], ["Si", 0.875, 0.875, 0.3015], ["Si", 0.0, 0.0, 0.2585], ["Si", 0.25, 0.25, 0.2585], ["Si", 0.0, 0.5, 0.2585], ["Si", 0.25, 0.75, 0.2585], ["Si", 0.5, 0.0, 0.2585], ["Si", 0.75, 0.25, 0.2585], ["Si", 0.5, 0.5, 0.2585], ["Si", 0.75, 0.75, 0.2585], ["Si", 0.125, 0.375, 0.2154], ["Si", 0.375, 0.125, 0.2154], ["Si", 0.125, 0.875, 0.2154], ["Si", 0.375, 0.625, 0.2154], ["Si", 0.625, 0.375, 0.2154], ["Si", 0.875, 0.125, 0.2154], ["Si", 0.625, 0.875, 0.2154], ["Si", 0.875, 0.625, 0.2154], ["Si", 0.0, 0.25, 0.1723], ["Si", 0.25, 0.0, 0.1723], ["Si", 0.0, 0.75, 0.1723], ["Si", 0.25, 0.5, 0.1723], ["Si", 0.5, 0.25, 0.1723], ["Si", 0.75, 0.0, 0.1723], ["Si", 0.5, 0.75, 0.1723], ["Si", 0.75, 0.5, 0.1723], ["Si", 0.125, 0.125, 0.1292], ["Si", 0.375, 0.375, 0.1292], ["Si", 0.125, 0.625, 0.1292], ["Si", 0.375, 0.875, 0.1292], ["Si", 0.625, 0.125, 0.1292], ["Si", 0.875, 0.375, 0.1292], ["Si", 0.625, 0.625, 0.1292], ["Si", 0.875, 0.875, 0.1292], ["Si", 0.9958, 0.0027, 0.0869], ["Si", 0.2483, 0.255, 0.0867], ["Si", 0.9975, 0.5008, 0.0851], ["Si", 0.2574, 0.7471, 0.0854], ["Si", 0.5031, 0.9937, 0.0869], ["Si", 0.75, 0.2528, 0.0846], ["Si", 0.4969, 0.5029, 0.0838], ["Si", 0.7505, 0.7506, 0.0854], ["Si", 0.1247, 0.3785, 0.0415], ["Si", 0.3796, 0.1267, 0.0482], ["Si", 0.1247, 0.875, 0.0477], ["Si", 0.3815, 0.6313, 0.0358], ["Si", 0.6225, 0.3781, 0.0407], ["Si", 0.8782, 0.1287, 0.0409], ["Si", 0.6256, 0.8716, 0.0406], ["Si", 0.8744, 0.6286, 0.0411], ["Si", 0.0267, 0.231, 0.9978], ["Si", 0.2304, 0.0242, 0.0107], ["Si", 0.0263, 0.7379, 0.0024], ["Si", 0.226, 0.524, 0.9987], ["Si", 0.5191, 0.2209, 0.0026], ["Si", 0.7316, 0.0196, 0.0015], ["Si", 0.5346, 0.7352, 0.9899], ["Si", 0.7321, 0.5208, 0.9986], ["O", 0.1654, 0.6193, 0.8786], ["O", 0.6298, 0.1255, 0.9896], ["Zr", 0.256, 0.6976, 0.8286], ["O", 0.5518, 0.9774, 0.8036], ["Zr", 0.3712, 0.8766, 0.523], ["Zr", 0.515, 0.8653, 0.8835], ["O", 0.6251, 0.1529, 0.7431], ["O", 0.7742, 0.9673, 0.955], ["O", 0.1776, 0.7069, 0.6655], ["O", 0.2094, 0.9926, 0.7064], ["Zr", 0.4876, 0.7983, 0.6115], ["Zr", 0.4658, 0.2287, 0.711], ["O", 0.8359, 0.139, 0.701], ["Zr", 0.2567, 0.4346, 0.7728], ["Zr", 0.5888, 0.4321, 0.8538], ["O", 0.7927, 0.0179, 0.8145], ["Zr", 0.7641, 0.2864, 0.7281], ["O", 0.4104, 0.7822, 0.8428], ["O", 0.3755, 0.9389, 0.6525], ["Zr", 0.1338, 0.7819, 0.6125], ["O", 0.8572, 0.7858, 0.8025], ["O", 0.9971, 0.449, 0.5677], ["Zr", 0.7995, 0.7542, 0.6689], ["O", 0.513, 0.2515, 0.8328], ["O", 0.4489, 0.238, 0.9573], ["O", 0.7463, 0.5398, 0.5519], ["O", 0.0976, 0.806, 0.8246], ["O", 0.6113, 0.352, 0.6955], ["O", 0.6393, 0.5932, 0.7185], ["Zr", 0.8562, 0.5412, 0.6014], ["Zr", 0.9782, 0.9605, 0.8121], ["O", 0.9264, 0.5698, 0.8003], ["O", 0.5065, 0.433, 0.6067], ["O", 0.3545, 0.8167, 0.7201], ["O", 0.6152, 0.6023, 0.869], ["O", 0.3673, 0.2998, 0.755], ["O", 0.9437, 0.9121, 0.8761], ["P", 0.5725, 0.582, 0.7609], ["O", 0.3703, 0.2179, 0.5776], ["O", 0.3835, 0.4591, 0.6767], ["O", 0.3569, 0.2196, 0.6582], ["Zr", 0.6376, 0.1376, 0.8102], ["O", 0.3009, 0.8079, 0.5853], ["Zr", 0.9807, 0.2477, 0.4864], ["O", 0.7874, 0.4472, 0.8537], ["O", 0.6155, 0.6897, 0.7891], ["O", 0.1522, 0.4391, 0.6284], ["O", 0.4306, 0.0378, 0.72], ["O", 0.1231, 0.6299, 0.9881], ["O", 0.8775, 0.8806, 0.4451], ["O", 0.8618, 0.9306, 0.6664], ["O", 0.6339, 0.6241, 0.9807], ["O", 0.1491, 0.6153, 0.5762], ["O", 0.4735, 0.9525, 0.4772], ["Zr", 0.3432, 0.3691, 0.6189], ["Zr", 0.0268, 0.0217, 0.6874], ["Zr", 0.0451, 0.7647, 0.8986], ["O", 0.0117, 0.0781, 0.4646], ["O", 0.7972, 0.4516, 0.9586], ["O", 0.2578, 0.47, 0.9519], ["Zr", 0.3037, 0.632, 0.7008], ["O", 0.929, 0.7045, 0.6203], ["P", 0.2611, 0.9625, 0.92], ["O", 0.2468, 0.2613, 0.8856], ["O", 0.998, 0.3614, 0.8713], ["O", 0.0035, 0.9152, 0.7492], ["O", 0.1765, 0.4763, 0.7146], ["O", 0.6914, 0.8334, 0.8636], ["Zr", 0.7855, 0.6472, 0.8477], ["O", 0.8643, 0.1601, 0.8912], ["O", 0.5855, 0.1261, 0.6524], ["Zr", 0.0022, 0.7134, 0.7645], ["O", 0.0668, 0.2027, 0.6807], ["O", 0.1254, 0.6192, 0.4469], ["O", 0.3175, 0.5147, 0.8284], ["O", 0.4886, 0.9617, 0.5755], ["P", 0.1277, 0.4789, 0.5805], ["O", 0.3753, 0.3721, 0.4444], ["Zr", 0.2605, 0.4467, 0.8903], ["O", 0.3757, 0.0161, 0.8968], ["Zr", 0.0697, 0.1917, 0.8856], ["O", 0.1469, 0.0383, 0.9128], ["O", 0.6392, 0.8626, 0.6451], ["O", 0.518, 0.7307, 0.5515], ["O", 0.2304, 0.4018, 0.5592], ["O", 0.4319, 0.5834, 0.753], ["O", 0.2382, 0.8328, 0.9043], ["Zr", 0.6996, 0.0133, 0.6856], ["O", 0.1352, 0.1269, 0.9926], ["O", 0.2946, 0.9605, 0.9675], ["O", 0.9117, 0.6841, 0.7125], ["O", 0.8009, 0.2514, 0.4749], ["O", 0.7822, 0.2693, 0.7926], ["O", 0.993, 0.4239, 0.4682], ["Zr", 0.6849, 0.8646, 0.7887], ["O", 1.0, 0.8057, 0.9573], ["Zr", 0.9332, 0.3885, 0.8077], ["Zr", 0.2295, 0.1943, 0.5327], ["O", 0.2825, 0.7741, 0.4803], ["O", 0.8903, 0.4239, 0.6497], ["O", 0.6503, 0.3028, 0.8986], ["O", 0.508, 0.7984, 0.9427], ["O", 0.4387, 0.4063, 0.892], ["O", 0.7027, 0.8721, 0.7267], ["O", 0.6023, 0.0587, 0.8821], ["O", 0.0559, 0.21, 0.5426], ["O", 0.7064, 0.613, 0.6363], ["Zr", 0.7838, 0.9957, 0.8942], ["O", 0.0837, 0.9449, 0.6341], ["O", 0.9033, 0.654, 0.8918], ["O", 0.1915, 0.6497, 0.7673], ["O", 0.6208, 0.1207, 0.4458], ["O", 0.9248, 0.3773, 0.7377], ["O", 0.9914, 0.2675, 0.9486], ["Zr", 0.8319, 0.3436, 0.9099], ["O", 0.6066, 0.4648, 0.7853], ["O", 0.533, 0.5239, 0.4761], ["O", 0.261, 0.0189, 0.5313], ["O", 0.7189, 0.7249, 0.4757], ["O", 0.1965, 0.2435, 0.4724], ["O", 0.4479, 0.6692, 0.6561], ["P", 0.3394, 0.9448, 0.7016], ["Zr", 0.0377, 0.3783, 0.6846], ["Zr", 0.4439, 0.0891, 0.6162], ["O", 0.0505, 0.1184, 0.8285], ["Zr", 0.4649, 0.2091, 0.8968], ["O", 0.1136, 0.3633, 0.797], ["Zr", 0.563, 0.5104, 0.6609], ["Zr", 0.6281, 0.6239, 0.5155]]}, "definitions": "The barrier for holes is the channel's valence edge less the insulator's, and that for electrons is the insulator's conduction edge less the channel's. By our own rule, the glass's valence edge passes over one filled level for every 20 anions, which in oxides usually puts it 0.2 to 0.7 eV under the highest, and with nitrogen can put it further. Its conduction edge passes over up to as many empty levels that are spread over fewer than ten atoms.", "run_times": ["r²SCAN and HSE06 on the channel's crystal in our DFT code (8 atoms): 26 s on 16 vCPUs (Intel Xeon).", "melt, quench and vibrations of the glass with PET-MAD, 6 runs (107 atoms): 3,050 to 3,135 s each on 4 vCPUs (AMD EPYC).", "r²SCAN relaxation of the glass in our DFT code, 6 runs (107 atoms): 244 to 1,217 s each on 16 vCPUs (AMD EPYC, Intel Xeon).", "levels of the glass in our DFT code, once with HSE06 and twice with dielectric-dependent PBE0, 6 runs (107 atoms): 232 to 484 s each on 16 vCPUs (AMD EPYC, Intel Xeon).", "melt and quench of the insulator on the channel with PET-MAD, 10 runs (217 atoms): 578 to 1,418 s each on 16 vCPUs (AMD EPYC, Intel Xeon).", "r²SCAN relaxation of the stack in our DFT code, 10 runs (217 atoms): 130 to 360 s each on 16 vCPUs (AMD EPYC, Intel Xeon)."]}